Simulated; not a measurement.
{"formula": "C7H7IN2O3", "space_group": "P-1", "property": "electric field gradients and quadrupole couplings", "method": {"name": "r²SCAN+rVV10", "program": "dft", "known_error": "In our tests on 74 crystals, 83 quadrupole couplings of various elements lay typically 10% from the measured ones, and within 25% four times in five, though small ones can be far off."}, "notes": ["The gradients are for atoms at rest. Vzz is the tensor's principal value of largest size. A coupling is the size of eQVzz/h, for the isotope's tabulated quadrupole moment Q (Stone, IAEA, INDC(NDS)-0833, 2021). A site's number counts its element's sites in the structure's order.", "Spin–orbit coupling is left out, which can move the gradients at and beside I. In our tests it moved some heavy elements' by next to nothing, and Bi's in Bi₂Se₃ by over half.", "Our tests had no ²H, and no ¹⁴N in a molecule. Where water or a CH₃, NH₃ or NH₄ group turns, a measured coupling is an average, and can be far smaller."], "caution": "Some of these results are doubtful; see the notes after them.", "structure": {"cell": {"a": 8.061, "b": 7.979, "c": 8.198, "alpha": 111.59, "beta": 114.09, "gamma": 94.13}, "sites": [["C", "2i", 0.0151, 0.4958, 0.2709], ["C", "2i", 0.0446, 0.3413, 0.7029], ["C", "2i", 0.0757, 0.6657, 0.9104], ["C", "2i", 0.1965, 0.3388, 0.8601], ["C", "2i", 0.225, 0.6602, 0.0668], ["C", "2i", 0.2768, 0.9761, 0.2845], ["C", "2i", 0.2914, 0.4957, 0.0466], ["H", "2i", 0.0285, 0.7797, 0.4392], ["H", "2i", 0.024, 0.7887, 0.9242], ["H", "2i", 0.131, 0.9642, 0.2573], ["H", "2i", 0.3009, 0.0304, 0.1893], ["H", "2i", 0.3711, 0.0686, 0.4395], ["H", "2i", 0.4958, 0.3912, 0.201], ["H", "2i", 0.5036, 0.6169, 0.3323], ["O", "2i", 0.2225, 0.347, 0.411], ["O", "2i", 0.2652, 0.643, 0.5857], ["O", "2i", 0.3208, 0.8004, 0.2521], ["N", "2i", 0.1757, 0.4952, 0.431], ["N", "2i", 0.4361, 0.4988, 0.2046], ["I", "2i", 0.2837, 0.0917, 0.8221]], "relaxed_in": "r²SCAN+rVV10", "starting_structure": "a measured one from the Crystallography Open Database"}, "values": {"sites": {"C1": {"Vzz_1e21_V_per_m2": 2.65, "asymmetry": 0.64}, "C2": {"Vzz_1e21_V_per_m2": 2.73, "asymmetry": 0.31}, "C3": {"Vzz_1e21_V_per_m2": 1.95, "asymmetry": 0.35}, "C4": {"Vzz_1e21_V_per_m2": 2.67, "asymmetry": 0.63}, "C5": {"Vzz_1e21_V_per_m2": -2.56, "asymmetry": 0.67}, "C6": {"Vzz_1e21_V_per_m2": 4.81, "asymmetry": 0.08}, "C7": {"Vzz_1e21_V_per_m2": 2.36, "asymmetry": 0.77}, "H1": {"Vzz_1e21_V_per_m2": 2.86, "asymmetry": 0.06, "isotope": "2H", "quadrupole_coupling_size_MHz": 0.197, "highest_NQR_line_MHz": 0.151}, "H2": {"Vzz_1e21_V_per_m2": 2.93, "asymmetry": 0.07, "isotope": "2H", "quadrupole_coupling_size_MHz": 0.203, "highest_NQR_line_MHz": 0.155}, "H3": {"Vzz_1e21_V_per_m2": 2.7, "asymmetry": 0.07, "isotope": "2H", "quadrupole_coupling_size_MHz": 0.186, "highest_NQR_line_MHz": 0.143}, "H4": {"Vzz_1e21_V_per_m2": 2.68, "asymmetry": 0.08, "isotope": "2H", "quadrupole_coupling_size_MHz": 0.185, "highest_NQR_line_MHz": 0.143}, "H5": {"Vzz_1e21_V_per_m2": 2.79, "asymmetry": 0.1, "isotope": "2H", "quadrupole_coupling_size_MHz": 0.193, "highest_NQR_line_MHz": 0.15}, "H6": {"Vzz_1e21_V_per_m2": 3.53, "asymmetry": 0.15, "isotope": "2H", "quadrupole_coupling_size_MHz": 0.244, "highest_NQR_line_MHz": 0.192}, "H7": {"Vzz_1e21_V_per_m2": 3.67, "asymmetry": 0.14, "isotope": "2H", "quadrupole_coupling_size_MHz": 0.254, "highest_NQR_line_MHz": 0.199}, "O1": {"Vzz_1e21_V_per_m2": -21.0, "asymmetry": 0.87, "isotope": "17O", "quadrupole_coupling_size_MHz": 13.0, "highest_NQR_line_MHz": 3.5}, "O2": {"Vzz_1e21_V_per_m2": -20.7, "asymmetry": 0.94, "isotope": "17O", "quadrupole_coupling_size_MHz": 12.8, "highest_NQR_line_MHz": 3.43}, "O3": {"Vzz_1e21_V_per_m2": 17.3, "asymmetry": 0.71, "isotope": "17O", "quadrupole_coupling_size_MHz": 10.7, "highest_NQR_line_MHz": 2.97}, "N1": {"Vzz_1e21_V_per_m2": -2.09, "asymmetry": 0.8, "isotope": "14N", "quadrupole_coupling_size_MHz": 1.04, "highest_NQR_line_MHz": 0.983}, "N2": {"Vzz_1e21_V_per_m2": -6.93, "asymmetry": 0.32, "isotope": "14N", "quadrupole_coupling_size_MHz": 3.43, "highest_NQR_line_MHz": 2.84}, "I": {"Vzz_1e21_V_per_m2": 109, "asymmetry": 0.04, "Vzz_axis": "towards a neighbouring C", "isotope": "127I", "quadrupole_coupling_size_MHz": 1820, "highest_NQR_line_MHz": 546}}}, "ground_state": {"method": "r²SCAN+rVV10", "program": "dft", "energy_above_hull_meV_per_atom": 412, "magnetic_order": "none"}, "notes_on_the_results": {"notes": ["By Löwdin's projections, I's p orbital along the axis of Vzz holds 1.09 electrons, and the two across it 1.93 each on average. These counts move charge from anions to cations, so they compare only between sites with like neighbours, and to about 0.03 electron. In our tests such counts followed large changes of a gradient, but not always those of about 10%.", "Where the asymmetry is near 1, Vzz's sign and axis say little.", "The remaining notes are on the crystal's structure and ground state.", "In our tests on crystals of molecules, so narrow a gap in r²SCAN+rVV10 was typically 25 to 40% narrower than HSE06's, which may itself be too narrow."]}, "run_times": {"this_property": ["r²SCAN+rVV10 single point with electric field gradients (40 atoms, 100 k-points): 25 s on 16 vCPUs (AMD EPYC).", "r²SCAN+rVV10 single point (40 atoms, 100 k-points): 39 s on 16 vCPUs (AMD EPYC).", "Together these used 17 vCPU-minutes."]}}